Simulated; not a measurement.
{"formula": "NaHF2", "space_group": "Pnnm", "property": "surface energy and band edges", "of": {"face": "(0 0 1)", "termination": "NaHF2, with NaHF2 at 1.69 Å beneath it as cut"}, "method": {"name": "r²SCAN on a slab, with HSE06 for the band edges that are marked so", "program": "dft", "known_error": "In our tests on ten faces, ionisation energies were on average 0.4 eV off in HSE06 and 0.8 in r²SCAN, and up to 1.1 and 1.7 too low (MgO), and seven faces' affinities 0.3 and 0.4 eV off on average, and up to 0.9 and 1.2; the surface energy is untested."}, "notes": ["The band edges are the crystal's own, and leave out the face's states in the gap.", "The cut breaks 15.5 Na–F (2.30 Å) bonds per nm², for the two new faces together.", "The slab is bare and stoichiometric. A learned potential (PET-OMat) chose its cut and starting positions, from which r²SCAN relaxed it, with its middle held. A reconstruction may have been missed.", "The remaining notes are on the crystal's structure and ground state.", "The gap of a halide in r²SCAN is typically 25 to 35% too narrow, by our tests."], "caution": "Some of these results are doubtful; see the notes after them.", "values": {"surface_energy_J_per_m2": 0.37, "ionisation_energy_eV": 8.72, "electron_affinity_eV": 0.61, "ionisation_energy_hse06_eV": 9.8, "electron_affinity_hse06_eV": 0.31, "gap_at_face_eV": 7.67, "filled_surface_states_above_valence_top_eV": 0.24, "empty_surface_states_below_conduction_bottom_eV": 0.2, "tensile_surface_stress_averaged_over_directions_N_per_m": -0.2, "outer_atoms_move_out_from_slab_middle_A": {"Na": -0.18, "H": -0.01, "F": -0.03}}, "structure": {"cell": {"a": 4.689, "b": 5.495, "c": 3.378}, "sites": [["Na", "2a", 0, 0, 0], ["H", "2c", 0, 0.5, 0], ["F", "4g", 0.1989, 0.3819, 0]], "relaxed_in": "r²SCAN", "starting_structure": "a calculated one from the Materials Cloud three-dimensional crystals database, as copied in the data set Massive Atomic Diversity", "slab": {"atoms": 48, "thickness_A": 20.3, "surface_cell": {"a": 4.69, "b": 5.49, "gamma": 90.0}}}, "ground_state": {"method": "r²SCAN", "program": "dft", "energy_above_hull_meV_per_atom": 0, "magnetic_order": "none"}, "notes_on_the_results": {"notes": ["The lowest of the face's empty states lies only 0.81 eV under the vacuum level, and so may reach well outside the face.", "The gap is wider than any in our tests, so the band edges may be off by more than in those."]}, "run_times": {"this_property": ["The learned potential PET-OMat, first guess at the structure, which DFT may not use (8 atoms): 10 s on 4 vCPUs (AMD EPYC).", "The learned potential PET-OMat, screening and relaxations of candidate slabs, 3 runs (at most 128 atoms): from 50 s (1 face) to 5.9 min (12 faces) on 16 vCPUs (AMD EPYC), summing to 7.7 min.", "r²SCAN relaxation in a fixed cell, 6 runs (cell with vacuum): from 7 s (32 atoms, 9 k-points, 5 steps) to 14 s (48 atoms, 12 k-points, 5 steps) on 16 vCPUs, summing to 58 s.", "r²SCAN single point, 10 runs: from 5 s (8 atoms, 150 k-points) to 19 s (32 atoms, 20 k-points, cell with vacuum) on 4 vCPUs, summing to 1.7 min.", "r²SCAN single point, 2 runs (48 atoms, cell with vacuum): 19 s (16 k-points) and 20 s (20 k-points) on 16 vCPUs (Intel Xeon).", "r²SCAN single point with band energies, 3 runs (cell with vacuum): from 12 s (32 atoms, 30 k-points, bands at 37 k-points) to 27 s (48 atoms, 20 k-points, bands at 28 k-points) on 16 vCPUs, summing to 56 s.", "r²SCAN single point with band energies, 2 runs (8 atoms, bands at 1 k-point): 4 s (64 k-points) and 4 s (72 k-points) on 4 vCPUs (AMD EPYC).", "HSE06 single point with band energies (8 atoms, 64 k-points, bands at 1 k-point): 9 s on 16 vCPUs (AMD EPYC).", "HSE06 single point, 3 runs (cell with vacuum): from 13 s (32 atoms, 9 k-points) to 24 s (24 atoms, 12 k-points) on 16 vCPUs, summing to 56 s.", "Together these used 3.1 vCPU-hours.", "These runs were for 3 cuts of its faces together."]}}